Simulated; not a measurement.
{"series": "Guests making the same hops into vacancies of amorphous Ni₅₅W₄₅, in which only the guest changes", "guest": "Pd", "host": "amorphous Ni₅₅W₄₅", "what": "One Pd atom on a site of Ni or W, hopping into a vacancy of that site's element beside it. A real glass needn't diffuse by vacancies, which can close up, above all when it's warm.", "method": "Plane-wave PAW DFT in our DFT code, in neutral cells at the host's own lattice, with a Gaussian smearing of 0.1 eV and no vibrational terms. r²SCAN relaxed the atoms to about 0.025 eV/Å, and ran climbing-image elastic bands to 0.06, at the one k-point (¼, ¼, ¼) and without the program's default test that a top has only one unstable direction. Its energies are single points with a search for lower electronic states, on a shifted 2×2×2 mesh, with a smooth cutoff centred on 510 eV, and are extrapolated to no smearing. PBEsol and RPBE have the same structures, scaled to the host's volume in that functional, with no relaxation or search of their own, so a very low barrier can come out negative. They start from r²SCAN's state, or for a foreign guest from V to Ni afresh, with a moment on it.", "search": "The learned potential PET-MAD-S 1.6 tried 24 random vacancies, each with up to three of its nearest like atoms. 18 stayed open at both ends of a hop with a barrier, and each took its easiest such hop. r²SCAN ran 12 of them for the host's own atom, and these are among those that it confirmed. So they aren't a fair sample of all its sites, and probably favour that atom over a guest. A guest starts from that atom's band. The potential also relaxed three bowed paths for it, and r²SCAN ran the lowest that went another way, if that was about as low. Other neighbours' hops, and the vacancy's way back round the guest, weren't tried.", "definitions": "The substitution energy is that of exchanging a host atom for the guest, with both elements as reservoirs. It and the binding count from any lower state to which the host relaxed once its atom was put back (host_settled_by_eV). A vacancy's formation energy is against its own element too. The binding is positive where the guest makes the vacancy cheaper to form. The barrier is the path's top over its start. The activation over the host's own atom is the guest's barrier, less that atom's on the same hop and less the binding. An element's reference is its crystal, relaxed in each functional: face-centred cubic Pd (μB an atom: 0.4 in r²SCAN, 0.2 in PBEsol, 0.4 in RPBE, though the real metal is no magnet); face-centred cubic Ni (μB an atom: 0.7 in r²SCAN, 0.6 in PBEsol, 0.7 in RPBE); body-centred cubic W. A rate is (kT/h) exp(−barrier/kT), with that prefactor assumed, for a guest that is already at the start. It ignores the hop back, and so is no rate of diffusion. Neighbours lie within 0.45 Å of the sum of the two covalent radii. Charges and volumes are Bader's, and are null where the program warned of unstable basins at or beside the guest, and for Be, whose charges proved erratic. Moments are Hirshfeld's, and in a host that is otherwise no magnet a small one on the cell alone may be an artefact. atoms_near lists those within 3.6 Å of the guest, by their x, y and z from it in Å. band is at the one k-point, and gives each image's distance of the guest from its start in Å, and its energy in eV. Of the other bands, an unfinished one was usually stopped as too high, so its top is no saddle, and one to no well ends under 0.05 eV below its top. band's_warnings are the program's own codes. estimated_change_at_a_relaxed_volume_eV comes from the pressures and the bulk modulus, and isn't included in any value.", "lab_check": "This missed its check. In 14 cases in glasses of metals alone, changes between guests in the main method's mean activation over the host's own atom were set against those in measured activation energies of diffusion (Hahn et al., 1987; Dörner and Mehrer, 1991; Sharma et al., 1994; Faupel et al., 2003). They were off by a mean of 0.28 eV, or 99% of their measured size, and 3 of the 6 over 0.3 eV had the right sign. No barrier, binding, substitution energy or vacancy's energy was checked by itself.", "known_errors": "Sites differ, and one guest's barriers in one host scatter by a median 60% of their mean. A missed path leaves a barrier too high. Twice as many bowed paths from another seed moved 48 barriers by a mean of 0.000 eV (0.0% of their mean size). Going from the one k-point to the mesh moved 1309 barriers of voids and vacancies by a mean of 0.05 eV (5% of their mean size), and a 3×3×3 mesh then moved 16 voids' barriers by a mean of 0.02 eV (1% of their mean size). VASP's r²SCAN, on the same structures, differed from 23 barriers by a mean of 0.005 eV (0.5% of their mean size). The test of a top's order left 13 voids' barriers unchanged, 12 of them in metallic glasses. Three more, in trial cells of nitrides, gave no comparison, as the repeat found a lower start. No larger cell was tried.", "the_host": {"cells": "3 periodic cells with no surface, chosen from four or five for a low energy and no strong Bragg peak, though so small a cell can be partly ordered or demixed. Learned potentials quenched them from the melt (NEP89, under 1 GPa, at about 2 and 30 K/ps; PET-MAD-S 1.6 at about 60 K/ps). The learned PET-MAD-S 1.6 annealed each briefly and kept whichever of 520 or more local disturbances, swaps of unlike atoms among them, lowered it, and r²SCAN relaxed it to about zero stress. Such a glass can still settle further, and a deposited film can be more porous, less pure or crystalline.", "atoms_in_a_cell": {"Ni": 55, "W": 45}, "in_r²SCAN_without_spin": {"density_g_cm3": 14.75, "one_cell's_rough_bulk_modulus_GPa": 280, "states_at_the_Fermi_level_per_eV_and_atom": 0.85, "mean_Bader_charges_e": {"Ni": -0.38, "W": 0.46}}}, "over_the_hops": {"on_Ni_sites": {"substitution_energy_eV": {"count": 3, "mean": {"r²SCAN": 0.46, "PBEsol": 0.42, "RPBE": 0.43}, "r²SCAN's_range": [0.01, 0.78], "r²SCAN's_standard_error": 0.23, "methods'_agreement_beyond_0.05_eV": {"on_each_member's_sign": {"agree": 2, "disagree": 0, "too_close_to_tell": 1}, "on_each_pair's_order": {"agree": 3, "disagree": 0}}}, "binding_to_the_vacancy_eV": {"count": 2, "mean": {"r²SCAN": -0.01, "PBEsol": 0.0, "RPBE": 0.01}, "r²SCAN's_range": [-0.14, 0.11], "r²SCAN's_standard_error": 0.13, "methods'_agreement_beyond_0.05_eV": {"on_each_member's_sign": {"agree": 2, "disagree": 0}, "on_each_pair's_order": {"agree": 1, "disagree": 0}}}, "barrier_eV": {"count": 2, "mean": {"r²SCAN": 0.93, "PBEsol": 0.97, "RPBE": 0.89}, "r²SCAN's_range": [0.09, 1.76], "r²SCAN's_standard_error": 0.84, "methods'_agreement_beyond_0.05_eV": {"on_each_member's_sign": {"agree": 2, "disagree": 0}, "on_each_pair's_order": {"agree": 1, "disagree": 0}}}, "activation_over_the_host's_own_atom_eV": {"count": 2, "mean": {"r²SCAN": -0.1, "PBEsol": -0.08, "RPBE": -0.09}, "r²SCAN's_range": [-0.25, 0.04], "r²SCAN's_standard_error": 0.14, "methods'_agreement_beyond_0.05_eV": {"on_each_member's_sign": {"agree": 1, "disagree": 0, "too_close_to_tell": 1}, "on_each_pair's_order": {"agree": 1, "disagree": 0}}}}, "on_W_sites": {"substitution_energy_eV": {"count": 1, "mean": {"r²SCAN": 0.35, "PBEsol": 0.22, "RPBE": 0.28}, "methods'_agreement_beyond_0.05_eV": {"on_each_member's_sign": {"agree": 1, "disagree": 0}}}, "binding_to_the_vacancy_eV": {"count": 1, "mean": {"r²SCAN": 0.2, "PBEsol": 0.12, "RPBE": 0.17}, "methods'_agreement_beyond_0.05_eV": {"on_each_member's_sign": {"agree": 1, "disagree": 0}}}, "barrier_eV": {"count": 1, "mean": {"r²SCAN": 0.41, "PBEsol": 0.44, "RPBE": 0.37}, "methods'_agreement_beyond_0.05_eV": {"on_each_member's_sign": {"agree": 1, "disagree": 0}}}, "activation_over_the_host's_own_atom_eV": {"count": 1, "mean": {"r²SCAN": -0.74, "PBEsol": -0.61, "RPBE": -0.71}, "methods'_agreement_beyond_0.05_eV": {"on_each_member's_sign": {"agree": 1, "disagree": 0}}}}}, "hops": [{"hop": 1, "cell": 2, "between_sites_of": "Ni", "no_barrier": "From both sites the guest relaxed to within 1 Å of one place, so it makes no hop between them.", "no_binding": "The guest's places with and without the vacancy are 2.4 Å apart, so the difference between two sites would count as binding.", "doubts": ["At the start, the guest lies over 1 Å from its place in the hop of the host's own atom."], "substitution_energy_eV": {"r²SCAN": 0.6, "PBEsol": 0.53, "RPBE": 0.55}, "barrier_of_the_host's_own_atom_eV": {"r²SCAN": 0.3, "PBEsol": 0.24, "RPBE": 0.23}, "vacancy's_formation_energy_with_no_guest_eV": {"r²SCAN": 2.0, "PBEsol": 2.16, "RPBE": 1.98}, "in_r²SCAN": {"with_no_vacancy": {"distance_from_the_site_Å": 0.1, "neighbours": {"Ni": {"count": 5, "shortest_Å": 2.44, "mean_Å": 2.55}, "W": {"count": 7, "shortest_Å": 2.59, "mean_Å": 2.79}}, "charge_e": -0.77, "volume_Å³": 15.0, "moment_μB": 0.0}, "at_the_start": {"neighbours": {"Ni": {"count": 5, "shortest_Å": 2.52, "mean_Å": 2.62}, "W": {"count": 7, "shortest_Å": 2.62, "mean_Å": 2.83}}, "charge_e": -0.6, "volume_Å³": 16.0, "moment_μB": 0.0, "atoms_near": "Ni 1.48 -1.32 -1.57; Ni -1.76 0.36 -1.79; W 0.37 -0.37 2.57; Ni 0.87 2.22 1.11; Ni -1.57 -1.79 1.20; W -0.87 -2.06 -1.51; W 2.40 1.12 -0.59; Ni -1.26 1.44 2.01; W -1.32 2.45 -0.30; W -2.86 0.33 0.40; W 2.68 -1.11 0.63; W 0.68 -2.91 0.73"}}}, {"hop": 2, "cell": 2, "between_sites_of": "W", "barrier_eV": {"r²SCAN": 0.41, "PBEsol": 0.44, "RPBE": 0.37}, "end_over_start_eV": {"r²SCAN": 0.18, "PBEsol": 0.21, "RPBE": 0.16}, "substitution_energy_eV": {"r²SCAN": 0.35, "PBEsol": 0.22, "RPBE": 0.28}, "binding_to_the_vacancy_eV": {"r²SCAN": 0.2, "PBEsol": 0.12, "RPBE": 0.17}, "activation_over_the_host's_own_atom_eV": {"r²SCAN": -0.74, "PBEsol": -0.61, "RPBE": -0.71}, "barrier_of_the_host's_own_atom_eV": {"r²SCAN": 0.96, "PBEsol": 0.93, "RPBE": 0.91}, "vacancy's_formation_energy_with_no_guest_eV": {"r²SCAN": 1.84, "PBEsol": 1.93, "RPBE": 1.64}, "log10_of_the_hop's_rate_per_s": {"100 °C": {"r²SCAN": 7.3, "PBEsol": 6.9, "RPBE": 7.9, "spread": 1.0}, "400 °C": {"r²SCAN": 10.1, "PBEsol": 9.8, "RPBE": 10.4, "spread": 0.6}}, "in_r²SCAN": {"with_no_vacancy": {"distance_from_the_site_Å": 0.3, "neighbours": {"Ni": {"count": 3, "shortest_Å": 2.55, "mean_Å": 2.58}, "W": {"count": 8, "shortest_Å": 2.72, "mean_Å": 2.83}}, "charge_e": -0.63, "volume_Å³": 16.1, "moment_μB": 0.0}, "at_the_start": {"neighbours": {"Ni": {"count": 5, "shortest_Å": 2.51, "mean_Å": 2.69}, "W": {"count": 7, "shortest_Å": 2.76, "mean_Å": 2.96}}, "charge_e": -0.51, "volume_Å³": 17.2, "moment_μB": 0.0, "atoms_near": "Ni -1.41 -2.07 -0.17; Ni 0.52 2.54 0.22; Ni 0.93 1.43 -2.01; W 2.58 0.96 0.15; W -2.07 -0.21 1.82; W 0.30 1.08 2.53; W 0.41 -1.89 -2.04; Ni 1.82 -1.21 1.78; Ni -1.34 0.80 -2.43; W -2.89 -0.06 -0.65; W -0.30 -2.05 2.44; Ni 2.61 -0.40 -2.02; W 0.78 -3.33 0.23; W 2.93 -2.06 -0.29"}, "at_the_top": {"neighbours": {"Ni": {"count": 5, "shortest_Å": 2.51, "mean_Å": 2.68}, "W": {"count": 5, "shortest_Å": 2.6, "mean_Å": 2.84}}, "charge_e": -0.45, "volume_Å³": 17.3, "moment_μB": 0.0, "atoms_near": "Ni 1.66 1.86 0.26; Ni 1.66 0.43 -1.90; W -2.32 -1.04 -0.56; Ni -0.72 -0.10 -2.52; W -1.43 -1.15 1.99; W 1.17 -0.03 2.46; Ni -0.49 -2.69 -0.07; Ni -2.39 1.29 -1.27; W 3.05 -0.22 0.42; W 0.05 2.30 -2.08; Ni -2.76 0.95 1.10; Ni -1.08 1.18 2.84; Ni -1.31 2.98 0.04; W 1.22 -2.69 -1.93; Ni 0.34 3.03 1.90"}, "moving_most_across_the_top": "the guest", "at_the_end": {"neighbours": {"Ni": {"count": 8, "shortest_Å": 2.51, "mean_Å": 2.72}, "W": {"count": 4, "shortest_Å": 2.63, "mean_Å": 2.75}}, "charge_e": -0.48, "volume_Å³": 16.6, "moment_μB": 0.0}, "jump_Å": 1.91, "neighbours_left_behind": 6, "other_atoms_that_moved_over_1_Å": [], "band": [[0.0, 0.0], [0.2, 0.07], [0.5, 0.19], [0.9, 0.33], [1.2, 0.39], [1.6, 0.3], [1.9, 0.24]], "moved_with_spin": false, "rise_in_the_cell's_pressure_from_start_to_top_GPa": 0.32, "estimated_change_at_a_relaxed_volume_eV": {"barrier": 0.02}}}, {"hop": 3, "cell": 3, "between_sites_of": "Ni", "doubts": ["Some of these results are doubtful; see the notes after them."], "barrier_eV": {"r²SCAN": 1.76, "PBEsol": 1.87, "RPBE": 1.68}, "end_over_start_eV": {"r²SCAN": 1.79, "PBEsol": 1.9, "RPBE": 1.74}, "substitution_energy_eV": {"r²SCAN": 0.01, "PBEsol": -0.03, "RPBE": 0.03}, "binding_to_the_vacancy_eV": {"r²SCAN": -0.14, "PBEsol": -0.14, "RPBE": -0.11}, "activation_over_the_host's_own_atom_eV": {"r²SCAN": 0.04, "PBEsol": 0.08, "RPBE": 0.03}, "barrier_of_the_host's_own_atom_eV": {"r²SCAN": 1.86, "PBEsol": 1.93, "RPBE": 1.76}, "vacancy's_formation_energy_with_no_guest_eV": {"r²SCAN": 0.44, "PBEsol": 0.55, "RPBE": 0.38}, "log10_of_the_hop's_rate_per_s": {"100 °C": {"r²SCAN": -10.9, "PBEsol": -12.4, "RPBE": -9.7, "spread": 2.7}, "400 °C": {"r²SCAN": -0.1, "PBEsol": -0.9, "RPBE": 0.6, "spread": 1.5}}, "in_r²SCAN": {"with_no_vacancy": {"distance_from_the_site_Å": 0.0, "neighbours": {"Ni": {"count": 7, "shortest_Å": 2.46, "mean_Å": 2.65}, "W": {"count": 7, "shortest_Å": 2.68, "mean_Å": 2.88}}, "charge_e": -0.58, "volume_Å³": 15.3, "moment_μB": 0.0}, "at_the_start": {"neighbours": {"Ni": {"count": 5, "shortest_Å": 2.52, "mean_Å": 2.63}, "W": {"count": 7, "shortest_Å": 2.53, "mean_Å": 2.8}}, "charge_e": -0.69, "volume_Å³": 15.8, "moment_μB": 0.0, "atoms_near": "Ni -1.92 0.79 -1.43; W 1.76 1.03 1.51; Ni 1.17 -1.59 -1.61; Ni 2.34 0.42 -0.97; Ni 0.27 0.58 -2.53; W -2.24 -1.48 0.24; W 0.70 -2.60 0.64; W -2.29 0.85 1.31; W 0.78 2.46 -1.18; W -0.32 -1.17 2.61; Ni -0.52 2.71 0.84; W -1.25 -1.79 -2.19; Ni -0.42 1.36 2.82"}, "at_the_top": {"neighbours": {"Ni": {"count": 5, "shortest_Å": 2.43, "mean_Å": 2.65}, "W": {"count": 5, "shortest_Å": 2.48, "mean_Å": 2.8}}, "charge_e": -0.54, "volume_Å³": 16.9, "moment_μB": 0.0, "atoms_near": "Ni 1.05 0.92 -1.98; W 0.36 2.22 1.05; Ni 1.99 -1.58 -0.27; W -0.82 -2.42 -0.26; Ni -0.33 -1.11 -2.35; Ni 0.15 0.35 2.66; W -1.90 -0.87 1.80; Ni 2.33 0.25 1.83; W 1.13 -1.98 2.07; W 3.01 0.71 -0.49; Ni -1.84 1.72 1.96; W -0.54 2.88 -1.97"}, "moving_most_across_the_top": "the guest", "at_the_end": {"neighbours": {"Ni": {"count": 5, "shortest_Å": 2.42, "mean_Å": 2.6}, "W": {"count": 5, "shortest_Å": 2.5, "mean_Å": 2.72}}, "charge_e": -0.62, "volume_Å³": 16.8, "moment_μB": 0.0}, "jump_Å": 1.97, "neighbours_left_behind": 7, "other_atoms_that_moved_over_1_Å": [], "band": [[0.0, 0.0], [0.0, 0.06], [0.1, 0.11], [0.3, 0.32], [0.7, 0.84], [1.2, 1.54], [1.7, 1.79], [2.0, 1.76]], "moved_with_spin": false, "rise_in_the_cell's_pressure_from_start_to_top_GPa": 1.16, "estimated_change_at_a_relaxed_volume_eV": {"barrier": 0.01}}, "notes_on_the_results": {"doubts": ["The end lies under 0.05 eV below the top, on the band or in the single points, so the guest may fall straight back."]}}, {"hop": 4, "cell": 3, "between_sites_of": "Ni", "barrier_eV": {"r²SCAN": 0.09, "PBEsol": 0.07, "RPBE": 0.1}, "end_over_start_eV": {"r²SCAN": -1.38, "PBEsol": -1.47, "RPBE": -1.24}, "substitution_energy_eV": {"r²SCAN": 0.78, "PBEsol": 0.77, "RPBE": 0.7}, "binding_to_the_vacancy_eV": {"r²SCAN": 0.11, "PBEsol": 0.13, "RPBE": 0.13}, "activation_over_the_host's_own_atom_eV": {"r²SCAN": -0.25, "PBEsol": -0.25, "RPBE": -0.2}, "barrier_of_the_host's_own_atom_eV": {"r²SCAN": 0.22, "PBEsol": 0.19, "RPBE": 0.18}, "vacancy's_formation_energy_with_no_guest_eV": {"r²SCAN": 1.72, "PBEsol": 1.87, "RPBE": 1.65}, "log10_of_the_hop's_rate_per_s": {"100 °C": {"r²SCAN": 11.7, "PBEsol": 11.9, "RPBE": 11.5, "spread": 0.4}, "400 °C": {"r²SCAN": 12.5, "PBEsol": 12.6, "RPBE": 12.4, "spread": 0.2}}, "in_r²SCAN": {"with_no_vacancy": {"distance_from_the_site_Å": 0.0, "neighbours": {"Ni": {"count": 7, "shortest_Å": 2.39, "mean_Å": 2.57}, "W": {"count": 4, "shortest_Å": 2.46, "mean_Å": 2.61}}, "charge_e": -0.66, "volume_Å³": 14.7, "moment_μB": 0.0}, "at_the_start": {"neighbours": {"Ni": {"count": 6, "shortest_Å": 2.4, "mean_Å": 2.57}, "W": {"count": 4, "shortest_Å": 2.48, "mean_Å": 2.62}}, "charge_e": -0.63, "volume_Å³": 15.6, "moment_μB": 0.0, "atoms_near": "Ni -1.62 1.72 -0.40; W -0.31 -2.41 0.46; W 0.80 0.48 2.34; Ni 1.45 -1.34 -1.56; W 0.14 0.95 -2.35; Ni -1.93 -0.02 1.64; Ni 0.79 2.42 0.15; Ni 1.93 -1.60 0.81; Ni -2.46 -1.19 -0.29; W -1.18 -1.37 -2.31; Ni -0.67 -1.56 3.10; W -1.14 2.62 2.13"}, "at_the_top": {"neighbours": {"Ni": {"count": 5, "shortest_Å": 2.42, "mean_Å": 2.56}, "W": {"count": 5, "shortest_Å": 2.5, "mean_Å": 2.83}}, "charge_e": -0.57, "volume_Å³": 16.1, "moment_μB": 0.0, "atoms_near": "Ni 0.92 -1.66 -1.51; Ni 0.22 2.40 0.37; W -0.52 0.70 -2.35; Ni 1.47 -1.82 0.91; W 0.18 0.26 2.49; Ni -2.06 1.50 -0.28; W -0.85 -2.34 0.67; Ni -2.32 -0.15 1.67; W -1.73 -1.60 -2.14; Ni -3.04 -1.35 -0.17; W 2.25 0.19 -2.52; W 3.38 -0.85 -0.41"}, "moving_most_across_the_top": "the guest", "at_the_end": {"neighbours": {"Ni": {"count": 5, "shortest_Å": 2.46, "mean_Å": 2.61}, "W": {"count": 6, "shortest_Å": 2.58, "mean_Å": 2.7}}, "charge_e": -0.72, "volume_Å³": 15.7, "moment_μB": 0.0}, "jump_Å": 2.21, "neighbours_left_behind": 5, "other_atoms_that_moved_over_1_Å": [], "band": [[0.0, 0.0], [0.1, 0.02], [0.6, 0.19], [1.2, -0.34], [1.9, -1.23], [2.2, -1.33], [2.2, -1.31]], "moved_with_spin": false, "rise_in_the_cell's_pressure_from_start_to_top_GPa": -0.18, "estimated_change_at_a_relaxed_volume_eV": {"barrier": 0.0}}}], "run_times": ["r²SCAN relaxations and elastic bands in our DFT code, for a hop into a vacancy, 4 runs (99 atoms): 25 to 39 s each on one H200.", "searches for lower electronic states, and single points in r²SCAN, PBEsol and RPBE, in our DFT code, 6 runs (99 to 100 atoms): 46 to 142 s each on one H200.", "a search for paths on the learned potential PET-MAD-S 1.6, 4 runs (99 atoms): 87 to 608 s each on 4 vCPUs (AMD EPYC, Intel Xeon).", "r²SCAN relaxations and elastic bands in our DFT code, for a hop into a vacancy, 4 runs (99 atoms): 17 to 29 s each on one H100.", "searches for lower electronic states, and single points in r²SCAN, PBEsol and RPBE, in our DFT code, 9 runs (99 to 100 atoms): 42 to 131 s each on one H100.", "r²SCAN relaxations in our DFT code, of a guest on the host's site, 4 runs (100 atoms): 140 to 208 s each on 8 vCPUs (AMD EPYC 9755).", "r²SCAN relaxation of an element's crystal in our DFT code, 3 runs (1 atoms): 7 to 9 s each on 8 vCPUs (AMD EPYC).", "PBEsol relaxation of an element's crystal in our DFT code, 3 runs (1 atoms): 7 to 9 s each on 8 vCPUs (AMD EPYC).", "RPBE relaxation of an element's crystal in our DFT code, 3 runs (1 atoms): 8 s each on 8 vCPUs (AMD EPYC)."]}